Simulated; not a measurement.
{"formula": "K2SrMnCl6", "space_group": "P2_1/c", "property": "altermagnetism and spin splitting", "method": {"name": "r²SCAN+U+rVV10 (U = 1.7 eV on Mn)", "program": "dft", "known_error": "Its classing of a given order agreed with a second analysis for all 137 antiferromagnets in our tests, and r²SCAN overstated the largest splitting by 40% in the one metal that we set against photoemission (Yang et al., arXiv:2405.12575)."}, "notes": ["These values belong to the calculated collinear order, which may well not be the real one, and another order would have others.", "The remaining notes are on the crystal's structure and ground state.", "In our tests on five chlorides and bromides, the gap in r²SCAN with a U was up to 1.5 eV too narrow.", "r²SCAN+U+rVV10 can choose the wrong magnetic order, or give one to a crystal that really has none."], "caution": "Some of these results are doubtful; see the notes after them.", "structure": {"cell": {"a": 7.099, "b": 7.518, "c": 12.438, "beta": 124.12}, "sites": [["K", "4e", 0.279, 0.0765, 0.7527], ["Sr", "2a", 0, 0, 0], ["Mn", "2d", 0.5, 0, 0.5], ["Cl", "4e", 0.1613, 0.0285, 0.2666], ["Cl", "4e", 0.2587, 0.6821, 0.0521], ["Cl", "4e", 0.3798, 0.2111, 0.0552]], "relaxed_in": "r²SCAN+U+rVV10 (U = 1.7 eV on Mn)", "starting_structure": "a calculated one from the Alexandria database"}, "values": {"is_altermagnet": true, "largest_spin_moment_within_a_sphere_μB": 4.5, "wave_type": "d", "mean_splitting_in_the_top_1_eV_of_filled_states_eV": 0.022, "mean_splitting_in_the_bottom_1_eV_of_empty_states_eV": 0.011, "largest_splitting_in_those_filled_states_eV": 0.064, "is_clearly_below_other_sorts_of_order": false, "best_other_order_less_best_altermagnet_meV_per_magnetic_atom": -0.2}, "ground_state": {"method": "r²SCAN+U+rVV10", "program": "dft", "energy_above_hull_meV_per_atom": 31, "magnetic_order": "antiferromagnetic", "kind_of_order_is_decided_in_this_method": false}, "notes_on_the_results": {"notes": ["In the calculated order, spins are parallel out to 7.10 Å, and opposed in all of the Mn–Mn pairs at 7.27 Å and in all at 7.33 Å. The real crystal's pattern can be another.", "It is an altermagnet, of d-wave type. No translation or inversion takes one spin's atoms to the other's, but a twofold screw rotation does. So the two spins' bands are split, with a sign that changes across two surfaces through Γ. Of the orders that were searched, the best that isn't an altermagnet lies within 0.5 meV per Mn of it, which is too close to rank. That compares the best order of each sort on the structure and k-points of the search's rougher runs, and so leaves out what each gains by relaxing. An order that alternates from cell to cell is no altermagnet. For each of the 7 distinct ways to double the cell, the one that is most like this order was also run, with no atom moved from this order's own relaxed structure. The lowest of those, which alternates across the (011) planes, lies within 0.5 meV per Mn of it, which is too close to rank. The energy that is given for the best other order counts the lowest of the doubled cells too.", "The splittings leave out spin–orbit coupling, and are between each band and the same band of the other spin at its k-point. A mean splitting is over a mesh of 251 k-points that is skewed to keep off the planes where symmetry allows no splitting. The largest splitting found in the top 1 eV of the filled states is 0.064 eV, between −0.14 and −0.08 eV from the valence top, at a point near k = (0.12, 0.27, 0.03). Bands are paired in order of energy, which understates a splitting where they cross. Here k is in the reciprocal axes of the conventional cell.", "The remaining notes are on the crystal's structure and ground state.", "The magnetic order is undecided, since the lowest states are too close to rank with confidence. The spins lie 7.1 Å or more apart and hardly couple, so they would be paramagnetic at all but the lowest temperatures."]}, "run_times": {"this_property": ["r²SCAN+U+rVV10 single point with band energies (20 atoms, 72 k-points, bands at 125 k-points, spin-polarised): 50 s on 16 vCPUs (Intel Xeon).", "r²SCAN+U+rVV10 single point, 8 runs (spin-polarised): from 19 s to 41 s (both of those: 40 atoms, 16 k-points) on 16 vCPUs (Intel Xeon), summing to 3.7 min.", "Together these used 72 vCPU-minutes."]}}